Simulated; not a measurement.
{"formula": "MgMnF5", "space_group": "P-1", "property": "lattice thermal conductivity", "of": {"temperature_K": 600}, "method": {"name": "the phonons' Boltzmann equation with three-phonon, four-phonon and isotope scattering but none by spins, and wave-like tunnelling between branches, on forces from r²SCAN+U", "program": "The DFT code, phono3py 4.13 and FourPhonon 1.3, with our own scripts for the force constants", "known_error": "In our tests near 300 K, some in PBEsol, crystals that were too anharmonic for this method or had imaginary modes came out at 0.3 to 4 times the measured value."}, "notes": ["The crystal is taken as perfectly ordered, and any mixing of its elements on one kind of site, as in a solid solution, would usually lower the conductivity, and greatly if their masses differ widely.", "The forces are those of the ferrimagnetic state that was calculated, at 0 K. Heat that the spins carry is left out, and so is their scattering of phonons. That scattering would lower the lattice's part, above all where the spins are disordered. In our test at 300 K, MnF₂, MnO and MnTe, and NiO and Fe₂O₃ with a U, came out at 0.7 to 1.4 times their measured conductivities, but Cr₂O₃ at 3.4 times.", "An element's sites are numbered in the order in which the structure lists them.", "Wavevectors q are in the reciprocal axes of the conventional cell.", "The remaining notes are on the crystal's structure and ground state.", "In our tests on five chlorides and bromides, the gap in r²SCAN with a U was up to 1.5 eV too narrow. We have tested no fluoride, whose gap may be several eV too narrow.", "r²SCAN+U can choose the wrong magnetic order, or give one to a crystal that really has none."], "caution": "Some of these results are doubtful; see the notes after them.", "structure": {"cell": {"a": 5.082, "b": 5.361, "c": 7.261, "alpha": 106.23, "beta": 97.05, "gamma": 109.43}, "sites": [["Mg", "2i", 0.4671, 0.2563, 0.7787], ["Mn", "1a", 0, 0, 0], ["Mn", "1g", 0, 0.5, 0.5], ["F", "2i", 0.1342, 0.8994, 0.7337], ["F", "2i", 0.1958, 0.3894, 0.6682], ["F", "2i", 0.2588, 0.8797, 0.11], ["F", "2i", 0.3012, 0.3429, 0.0405], ["F", "2i", 0.3343, 0.6798, 0.4276]], "relaxed_in": "r²SCAN+U (U = 1.7 eV on Mn)", "starting_structure": "a calculated one from the Materials Project"}, "values": {"conductivity_W_per_m_K": null}, "ground_state": {"method": "r²SCAN+U", "program": "dft", "energy_above_hull_meV_per_atom": 34, "magnetic_order": "ferrimagnetic"}, "notes_on_the_results": {"notes": ["The conductivity isn't settled, since at 600 K the calculated widths of its phonons are on average 10.0% of their frequencies, and we trust this perturbation theory only up to 8%. The fitted force constants give no imaginary phonon.", "The solution itself came to 1.99 W/(m K), as a mean over directions. That and the figures below may be far off, and count as no values. In our tests, crystals that were too anharmonic mostly came out at 0.4 to 0.9 times their measured conductivities, but CuI at 4 times. The force constants were fitted to the forces in 142 randomly displaced supercells, with Born charges found by perturbation theory with PBEsol+U, on the crystal as relaxed in that, with a U of 3.9 eV on Mn.", "By direction, the solution came to 2.29 W/(m K) along a, 2.25 along b and 1.81 along c, and its principal values are 1.38, 2.06 and 2.54. The lowest lies 25° from the normal to a and b.", "The heat capacity is 3.15 MJ/(m³ K). In displacements as large as classical thermal motion's, the cubic forces are 26% of the harmonic ones. The strongest bonds set that figure, which says little of a loosely held atom. Over all the modes, most of which carry little heat, the phonons' widths are on average 10.0% of their frequencies. Four-phonon collisions make 29% of the scattering of those that carry the heat.", "Half of the heat is carried by phonons below 76 cm⁻¹, and nine tenths below 364, in a spectrum that reaches 740. Half is carried by free paths of over 2.0 nm, in modes that hold 1.8% of the heat capacity. Half is carried by phonons that are faster than 2.8 km/s, and half by those that live longer than 0.73 ps. These medians follow whichever modes still carry the heat, so more scattering can raise them.", "By frequency, in steps of 50 cm⁻¹ from zero, the shares of the heat are 33, 27, 13, 4, 4, 6, 2, 4, 2 and 1%, with 5% above 500. By branch, counted from the lowest at each wavevector, the first 6 carry 20, 25, 12, 4, 3 and 2%, and the other 36 together 34%.", "These are the 8 modes with the largest shares of the heat on this mesh of 567 wavevectors, each with its number of equivalent wavevectors, its frequency, speed and lifetime, and their joint share: branch 2 at q = (0, 1/9, 0), ×2, 29 cm⁻¹, 5.5 km/s, 6.0 ps, 2.6%; branch 2 at q = (1/9, 0, 0), ×2, 41 cm⁻¹, 6.8 km/s, 3.4 ps, 2.3%; branch 2 at q = (0, 0, 1/7), ×2, 28 cm⁻¹, 6.2 km/s, 4.4 ps, 2.3%; branch 2 at q = (1/9, −1/9, 0), ×2, 31 cm⁻¹, 4.7 km/s, 5.8 ps, 1.9%; branch 1 at q = (1/9, 0, −1/7), ×2, 27 cm⁻¹, 4.3 km/s, 6.9 ps, 1.8%; branch 3 at q = (1/9, 0, 0), ×2, 43 cm⁻¹, 6.3 km/s, 3.0 ps, 1.8%; branch 2 at q = (−1/9, 1/9, 1/7), ×2, 44 cm⁻¹, 6.1 km/s, 3.9 ps, 1.7%; branch 3 at q = (0, 0, 1/7), ×2, 36 cm⁻¹, 5.2 km/s, 4.4 ps, 1.6%. The modes nearest Γ also stand for the longer waves that the mesh misses, so their shares, and those of the lowest frequencies, depend on the mesh. The four-phonon rates are sampled at random, so the lifetime and share of a mode that is scattered mostly that way can be far off.", "It would be 28% higher without four-phonon scattering, the same with one isotope of each element, and 1% lower by relaxation times, which treat every collision as resisting the flow. Tunnelling between modes gives 47% of it, or 0.93 W/(m K), which is left out of the shares of the heat above. Our own correction for the longest sound waves, which phono3py's mesh samples poorly, gives 6% of the conductivity. In grains of 100 nm, whose walls scatter every phonon, it is 1.91 W/(m K), or 96% as much. That includes 0.93 W/(m K) of tunnelling, which was calculated again with the walls' scattering added to the modes' widths. Of the heat in those grains, tunnelling aside, half is carried below 84 cm⁻¹ and nine tenths below 375, and the lowest three branches carry 53%. With tunnelling, the conductivity within such a grain is 2.19 W/(m K) along a, 2.14 along b and 1.74 along c. Tunnelling isn't calculated again for the mean values without four-phonon scattering and with one isotope of each element, but is held at 0.93 W/(m K).", "By the fitted force constants, the lowest optical mode at Γ is 55 cm⁻¹, with 100% of its kinetic energy on F (31% on F2 and 23% on F3); and the lowest mode of the waves that double the cell, at q = (1/2, 0, 0), is 14 cm⁻¹, with 100% of its kinetic energy on F (33% on F3 and 26% on F2). Under 40 cm⁻¹ the fit can be off by tens of cm⁻¹, and can hide a weak instability. A mode can be low because its atoms are heavy, so these shares needn't show which atom is held most loosely.", "At 600 K its phonons are strongly damped. Heat then also shifts their frequencies, which is left out, and can change the value by a third or more.", "In its harmonic spectrum, by frozen waves, a mode at Γ or on the zone's boundary is too soft, beside the calculation's noise, to be sure of its frequency or that it's real.", "The remaining notes are on the crystal's structure and ground state.", "Learned potentials relaxed some other structures of this formula and put them higher, and DFT didn't calculate them, so one may still be lower.", "Its opposed Mn moments are equal, as in an antiferromagnet, and it counts as ferrimagnetic only because no symmetry relates their sites."]}, "run_times": {"this_property": ["Drawing of randomly displaced supercells: 3 s on 4 vCPUs (AMD EPYC).", "r²SCAN+U single point, 146 runs (spin-polarised): from 15 s (42 atoms, 12 k-points) to 52 s (70 atoms, 18 k-points) on 16 vCPUs (AMD EPYC), summing to 63 min.", "PBEsol+U single point, 4 runs (14 atoms, spin-polarised): from 6 s to 8 s (both of those: 36 k-points, light settings) on 4 vCPUs, summing to 30 s.", "PBEsol+U single point (14 atoms, 240 k-points, spin-polarised): 11 s on 16 vCPUs (AMD EPYC).", "PBEsol+U search for the lowest filling of the orbitals, 2 runs (14 atoms, 18 k-points, spin-polarised, light settings): 5 to 10 s each on 4 vCPUs (Intel Xeon).", "PBEsol+U relaxation (14 atoms, 60 k-points, spin-polarised, 5 steps): 21 s on 4 vCPUs (Intel Xeon Platinum 8488C).", "PBEsol+U single point with band energies, 2 runs (14 atoms, 240 k-points, spin-polarised): 14 s (bands at 15 k-points) and 25 s (bands at 196 k-points) on 16 vCPUs.", "PBEsol+U single point with band energies (14 atoms, 240 k-points, bands at 36 k-points, spin-polarised): 36 s on 4 vCPUs (Intel Xeon 6975P-C).", "PBEsol+U DFPT permittivity and Born charges with their ground state (14 atoms, 96 k-points, further k-points of its own for the field's response, spin-polarised): 35 s on 16 vCPUs (AMD EPYC).", "phono3py and FourPhonon, phonon Boltzmann transport with three-phonon scattering and randomly sampled four-phonon processes, after a fit of force constants to given forces (14 atoms, 567 three-phonon q-points): 10 min on 16 vCPUs (AMD EPYC).", "Together these used 20 vCPU-hours."]}}